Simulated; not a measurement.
{"formula": "Li6BeZrF12", "space_group": "I4_1/amd", "property": "lattice thermal conductivity", "of": {"temperature_K": 300}, "method": {"name": "harmonic phonons by finite displacements in r²SCAN", "program": "Our DFT code for the forces and phonopy 4.13 for the interpolation, with our own scripts for the force constants and sums", "known_error": "In our tests of r²SCAN, 11 of 136 crystals with a measured structure had an imaginary mode, and in 7 crystals whose lowest mode was at 20i to 73i cm⁻¹, VASP's lay within 9 cm⁻¹ of it."}, "notes": ["The remaining notes are on the crystal's structure and ground state.", "The gap of a halide in r²SCAN is typically 25 to 35% too narrow, by our tests."], "caution": "Some of these results are doubtful; see the notes after them.", "structure": {"origin_choice": 2, "cell": {"a": 6.542, "c": 18.397}, "sites": [["Li", "8e", 0, 0.25, 0.103], ["Li", "16f", 0.2352, 0, 0], ["Be", "4a", 0, 0.75, 0.125], ["Zr", "4b", 0, 0.25, 0.375], ["F", "16h", 0, 0.0197, 0.2901], ["F", "16h", 0, 0.0365, 0.5772], ["F", "16h", 0, 0.0572, 0.9255]], "relaxed_in": "r²SCAN", "starting_structure": "a measured one from the Crystallography Open Database"}, "values": {"conductivity_W_per_m_K": null}, "ground_state": {"method": "r²SCAN", "program": "our DFT code", "energy_above_hull_meV_per_atom": 10, "magnetic_order": "none"}, "notes_on_the_results": {"notes": ["No conductivity was calculated, since the Boltzmann equation needs every phonon to be real.", "There are imaginary modes at 3 of the 4 wavevectors that were calculated. The lowest calculated mode is 88i cm⁻¹ at Γ. It has 69% of its kinetic energy on Li and 31% on F, and moves the atoms mostly perpendicular to c. Li moves furthest. So the crystal would distort at 0 K, unless zero-point motion prevents it. Heat can make such a structure stable, which harmonic phonons can't show."]}, "run_times": {"this_property": ["Our DFT code, r²SCAN single point (40 atoms, 4×4×4 k-mesh): 23 s on 4 vCPUs (AMD EPYC).", "Our DFT code, r²SCAN single point, 84 runs: from 15 s (40 atoms, 4×4×4 k-mesh) to 59 s (80 atoms, 32 k-points) on 16 vCPUs (AMD EPYC), summing to 38 min.", "Our DFT code, r²SCAN DFPT permittivity and Born charges with their ground state (40 atoms, 32 k-points, further k-points of its own for the field's response): 13 s on 16 vCPUs (AMD EPYC).", "phonopy, phonon spectrum and thermal properties from given force constants (40 atoms): 13 s on 4 vCPUs (AMD EPYC).", "phonopy, phonon density of states from given force constants (40 atoms): 6 s on 4 vCPUs (AMD EPYC).", "Together these used 10 vCPU-hours."]}}